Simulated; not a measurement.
{"formula": "TlInTe2", "space_group": "I4/mcm", "property": "sound speeds, the Debye temperature, and rough estimates of the thermal conductivity", "method": {"name": "Christoffel's equation for sound, starting from the crystal as relaxed in PBEsol", "program": "dft", "run_in": "PBEsol", "by_quantity": ["Debye temperature, longitudinal speed of sound, transverse speed of sound: PBEsol, from the elastic constants"], "in_general": "The elastic constants, from strained cells in the ground state's own method, give the speeds and the Debye temperature. Cahill's model gives the conductivity of a glass, and Slack's formula a rough one for the crystal, with no scattering calculated and the anharmonicity guessed from Poisson's ratio. In our test on 51 measured crystals, with r²SCAN's elastic constants, Slack's was typically off by a factor of 2.6, either way. The ground state's own program gives the stresses. Our own scripts fit the elastic constants to them, and apply the published formulas."}, "values": {"longitudinal_sound_speed_of_a_polycrystal_in_km/s": 2.5, "shear_sound_speed_of_a_polycrystal_in_km/s": 1.43, "Debye_mean_of_the_sound_speeds_in_km/s": 1.58, "highest_sound_speed_in_any_direction_in_km/s": 2.86, "lowest_sound_speed_in_any_direction_in_km/s": 1.23, "acoustic_impedance_of_a_polycrystal_in_MRayl": 18.9, "Debye_temperature_from_the_elastic_constants_in_K": 149, "least_lattice_thermal_conductivity_at_300_K_by_Cahill's_model_in_W/(m_K)": 0.29, "lattice_thermal_conductivity_at_300_K_by_Slack's_formula_in_W/(m_K)": 1.7}, "structure": {"cell": {"a": 8.404, "c": 7.132}, "sites": [["Tl", "4a", 0, 0, 0.25], ["In", "4b", 0, 0.5, 0.25], ["Te", "8h", 0.1846, 0.6846, 0]], "relaxed_in": "PBEsol", "starting_structure": "a measured one from the Crystallography Open Database"}, "notes_on_the_results": {"notes": ["Sound, from the elastic constants by the DFT code's PBEsol: in a polycrystal 2.50 km/s lengthwise and 1.43 in shear, from a bulk modulus of 26.7 GPa, a shear modulus of 15.5 GPa and a density of 7.57 g/cm³. Its acoustic impedance is 18.9 MRayl.", "The three waves' speeds in km/s are 2.31, 1.49 and 1.40 along a; 2.86, 1.49 and 1.49 along c. Over all directions they range from 1.23 to 2.86.", "Debye temperature: 149 K, from a mean speed of 1.58 km/s, which is over the single crystal's directions and weights the slowest waves most.", "Cahill's model gives 0.29 W/(m K) at 300 K for the conductivity that its lattice would have as a glass, which is roughly the least that it could have.", "Slack's formula gives 1.7 W/(m K) at 300 K, for 8 atoms in the primitive cell and a Grüneisen parameter of 1.53, which is only guessed from Poisson's ratio, 0.26. No scattering of phonons was calculated."]}, "run_times": {"this_calculation": ["PBEsol relaxation in a fixed cell for the elastic constants, 4 runs (8 atoms, 10×10×10 k-mesh): from 24 s (4 steps) to 1.9 min (5 steps) on 16 vCPUs, summing to 4.5 min."]}}